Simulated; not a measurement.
{"formula": "Y2TiTaSi2", "space_group": "P-4m2", "property": "a calculation that gave no result", "of": {"calculation": "magnetocrystalline anisotropy", "settings": {"functional": "r2SCAN", "self-consistent": false}}, "method": {"name": "magnetocrystalline anisotropy, for the crystal as relaxed in r²SCAN", "program": "dft"}, "caution": "The crystal's structure or ground state is in some doubt; see the notes after the results.", "structure": {"cell": {"a": 4.003, "c": 7.717}, "sites": [["Y", "2g", 0, 0.5, 0.3473], ["Ti", "1a", 0, 0, 0], ["Ta", "1b", 0.5, 0.5, 0], ["Si", "2g", 0, 0.5, 0.765]], "relaxed_in": "r²SCAN", "starting_structure": "a calculated one from the Open Quantum Materials Database"}, "ground_state": {"method": "r²SCAN", "program": "dft", "energy_above_hull_meV_per_atom": 19, "magnetic_order": "antiferromagnetic"}, "notes_on_the_results": {"notes": ["The anisotropy is not settled, since the spins' response to spin–orbit coupling could not be solved.", "The remaining notes are on the crystal's structure and ground state.", "Only some starts reach its moments, and DFT often gives such a metal moments that the real one lacks, so this one's may not be real."]}, "run_times": {"this_calculation": ["r²SCAN single point with force-theorem magnetic anisotropy, stopped by an error (12 atoms, 243 k-points, spin-polarised): 56 s on 16 vCPUs (AMD EPYC)."]}}